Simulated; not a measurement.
{"formula": "CoGa", "space_group": "Pm-3m", "property": "optical response and colour of a metal", "method": {"name": "r²SCAN", "program": "dft", "known_error": "In our tests on 21 metals, its reflectance near 633 nm missed the measured one by 4 percentage points in the median, but by 19 to 28 in copper, TiN and AuAl₂, and in an earlier test by 38 in VN."}, "notes": ["The spectrum is that of independent particles, without local fields or spin–orbit coupling. The free electrons' damping isn't calculated, but taken as 0.1 eV. The transitions between bands are smeared by 0.1 eV, and their lifetimes, which would smooth peaks and dips, are left out.", "A reflectance is a flat surface's at normal incidence, and the colour is that of its mirror reflection in daylight. They and ε are means over polarisations. The film is free-standing and has that mean ε, and the sunlight is AM1.5G. The sphere is far smaller than the wavelength, and a value for a range is a mean over photon energy.", "These are the figures of the magnetic order that is given, and can change much with that order. The plasma energy and colour can be far off if the moments are false. Its magnetic order, with its orbitals, has less symmetry than the structure, and so adds to any difference between polarisations. Domains, or warmth, would average that part out.", "The lowest plasmon is taken as the first energy at which ε₁ rises through zero with an ε₂ under 2, or under 5 if that zero is sharp. The strongest peak of energy loss can lie far higher. Over 8 eV ε₁ often grazes zero, so the plasmon can be many eV wide, and another zero could have counted. Its energy hasn't been tested against measurement.", "The remaining notes are on the crystal's structure and ground state.", "r²SCAN can give a metal moments that are too large, or that the real one lacks, and can choose the wrong order."], "caution": "The crystal's structure or ground state is in some doubt; see the notes after the results.", "values": {"unscreened_plasma_energy_of_free_electrons_eV": 4.67, "polarisation_of_plasmon_and_onset": "in the direction in which the crystal conducts best", "lowest_plasmon_eV": 18.52, "interband_onset_eV": null, "reflectance_percent": {"450 nm": 43, "550 nm": 47, "633 nm": 48, "650 nm": 48}, "permittivity_at_633_nm": {"ε1": 2.2, "ε2": 16}, "interband_ε2": {"0.5 eV": 17, "0.75 eV": 19, "1 eV": 21, "1.25 eV": 22, "1.5 eV": 18, "2 eV": 16, "3 eV": 8.9, "5 eV": 12}, "colour_CIELAB": {"L*": 74, "a*": -1, "b*": 4, "C*": 5}, "sunlight_absorbed_by_an_opaque_piece_percent": 48, "daylight_through_a_10_nm_film_percent": 30, "width_of_hyperbolic_range_eV": null, "absorption_of_a_small_sphere_in_water_um2_per_um3": {"400 to 700 nm": 18, "700 to 1350 nm": 6.8}, "mean_interband_ε2_from_800_to_2500_nm": 20}, "structure": {"cell": {"a": 2.856}, "sites": [["Co", "1a", 0, 0, 0], ["Ga", "1b", 0.5, 0.5, 0.5]], "relaxed_in": "r²SCAN", "starting_structure": "a measured one from the Crystallography Open Database"}, "ground_state": {"method": "r²SCAN", "program": "dft", "energy_above_hull_meV_per_atom": 0, "magnetic_order": "antiferromagnetic"}, "notes_on_the_results": {"notes": ["The DFT code found the electrons' ground state again for the spectrum, with its own PAW datasets, at the structure that an earlier build had relaxed. The spectrum's ε₁ includes, at each photon energy, the part from the empty bands above those that are summed, and from the atoms' cores where their datasets allow that.", "The free electrons' plasma energy is 4.67 eV (5.1 along a, 5.1 along b and 3.6 along c). The plasmon is given for light polarised in the direction in which the crystal conducts best. That polarisation's ε₁ first rises through zero at 1.50 eV, but with an ε₂ of 17 that is too damped to count as a plasmon. The lowest zero that is sharp, or has little loss, is the plasmon at 18.52 eV.", "Up to 8 eV, the mean ε₂ of the transitions between bands has local peaks of 22 at 1.2 eV, 14 at 5.2 eV and 21 at 6.3 eV. For light polarised in the direction in which the crystal conducts best, the ε₂ of the transitions between bands is already over 1 at 0.3 eV, the lowest energy that is looked at, so no onset is given. A clear window, in which it stays under 1 just above the plasmon, is looked for only where the plasmon lies under 5 eV.", "At 633 nm, depending on the polarisation, the reflectance runs from 47 to 50%, a contrast of 3 points.", "Between 0.5 and 5 eV, a small sphere of it in water absorbs with its most prominent peak at 3.28 eV, where its cross-section for each volume is 29 μm² per μm³ and ε is 2.0 + 7.8i for the polarisation that absorbs most. The sphere's plasmon needs ε₁ near −3.5 and a small ε₂.", "From 0.67 eV to 1.49 eV, ε₁ is negative for one polarisation and positive for another, and that is the widest of several such stretches. But to count as hyperbolic it has to be larger in size than ε₂ in both, and no such range is 0.05 eV wide. Within that stretch it comes nearest at 0.94 eV, where ε is −7.3 + 21i along a and 8.8 + 26i along c.", "The order of its spins splits polarisations that the structure makes alike, so its contrast between polarisations and any hyperbolic range may owe something to that order, and aren't given as values.", "The remaining notes are on the crystal's structure and ground state.", "In its magnetic order, a distortion strains the crystal by up to 1.9%, which is averaged out in the structure that is given."]}, "run_times": {"this_property": ["r²SCAN single point with independent-particle optics (4 atoms, 4,536 k-points, 27 empty bands, k·p interpolation between 2,268 of the k-points, spin-polarised): 95 s on 16 vCPUs (Intel Xeon)."]}}